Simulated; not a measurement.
{"formula": "LaBi6O4(PO4)4", "space_group": "P-1", "property": "electric field gradients and quadrupole couplings", "method": {"name": "r²SCAN", "program": "dft", "known_error": "In our tests on 74 crystals, none a known magnet or with a U, 83 quadrupole couplings lay typically 10% from the measured ones, but small ones can be far off, and in four salts with nearly degenerate d orbitals Fe's Mössbauer splittings were mostly 1.6 to 3 times too large."}, "notes": ["The gradients are for atoms at rest. Vzz is the tensor's principal value of largest size. A coupling is the size of eQVzz/h, for the isotope's tabulated quadrupole moment Q (Stone, IAEA, INDC(NDS)-0833, 2021, and for Bi arXiv:2503.19488). A site's number counts its element's sites in the structure's order. The gradients are calculated with harder PAW data than usual, which can change the gradients at elements other than Bi by about a tenth.", "Spin–orbit coupling is left out, which can move the gradients at and beside Bi. In our tests it moved some heavy elements' by next to nothing, and Bi's in Bi₂Se₃ by over half.", "The gradients are those of the magnetic state, whose order, uneven filling of the orbitals or slight distortion can give a site a gradient or an asymmetry that the structure's symmetry forbids. Where it makes a site's atoms differ, the largest is given. An NQR line leaves out the hyperfine field of that order, which would split it.", "The remaining notes are on the crystal's structure and ground state.", "With spin–orbit coupling a gap in r²SCAN is usually too narrow, so it needn't be nearer the real one than the gap without.", "r²SCAN can choose the wrong magnetic order, or give one to a crystal that really has none."], "caution": "Some of these results are doubtful; see the notes after them.", "values": {"sites": {"La": {"Vzz_1e21_V_per_m2": -8.73, "asymmetry": 0.54, "isotope": "139La", "quadrupole_coupling_size_MHz": 43.5, "highest_NQR_line_MHz": 9.03}, "Bi1": {"Vzz_1e21_V_per_m2": -92.6, "asymmetry": 0.21, "Vzz_axis": "at 87° to its shortest bond (to O)", "isotope": "209Bi", "quadrupole_coupling_size_MHz": 945, "highest_NQR_line_MHz": 157}, "Bi2": {"Vzz_1e21_V_per_m2": -50.1, "asymmetry": 0.27, "Vzz_axis": "at 19° to its shortest bond (to O)", "isotope": "209Bi", "quadrupole_coupling_size_MHz": 512, "highest_NQR_line_MHz": 84.8}, "Bi3": {"Vzz_1e21_V_per_m2": -44.5, "asymmetry": 0.43, "Vzz_axis": "at 22° to its shortest bond (to O)", "isotope": "209Bi", "quadrupole_coupling_size_MHz": 454, "highest_NQR_line_MHz": 74.6}, "P1": {"Vzz_1e21_V_per_m2": -0.94, "asymmetry": 0.41}, "P2": {"Vzz_1e21_V_per_m2": -1.53, "asymmetry": 0.98}, "O1": {"Vzz_1e21_V_per_m2": 8.19, "asymmetry": 0.6, "isotope": "17O", "quadrupole_coupling_size_MHz": 5.07, "highest_NQR_line_MHz": 1.43}, "O2": {"Vzz_1e21_V_per_m2": 8.52, "asymmetry": 0.16, "isotope": "17O", "quadrupole_coupling_size_MHz": 5.27, "highest_NQR_line_MHz": 1.57}, "O3": {"Vzz_1e21_V_per_m2": 8.05, "asymmetry": 0.21, "isotope": "17O", "quadrupole_coupling_size_MHz": 4.98, "highest_NQR_line_MHz": 1.48}, "O4": {"Vzz_1e21_V_per_m2": 8.9, "asymmetry": 0.56, "isotope": "17O", "quadrupole_coupling_size_MHz": 5.51, "highest_NQR_line_MHz": 1.57}, "O5": {"Vzz_1e21_V_per_m2": 8.21, "asymmetry": 0.41, "isotope": "17O", "quadrupole_coupling_size_MHz": 5.08, "highest_NQR_line_MHz": 1.48}, "O6": {"Vzz_1e21_V_per_m2": -3.93, "asymmetry": 0.43, "isotope": "17O", "quadrupole_coupling_size_MHz": 2.43, "highest_NQR_line_MHz": 0.706}, "O7": {"Vzz_1e21_V_per_m2": 7.95, "asymmetry": 0.16, "isotope": "17O", "quadrupole_coupling_size_MHz": 4.92, "highest_NQR_line_MHz": 1.47}, "O8": {"Vzz_1e21_V_per_m2": 8.06, "asymmetry": 0.24, "isotope": "17O", "quadrupole_coupling_size_MHz": 4.99, "highest_NQR_line_MHz": 1.48}, "O9": {"Vzz_1e21_V_per_m2": -3.74, "asymmetry": 0.15, "isotope": "17O", "quadrupole_coupling_size_MHz": 2.32, "highest_NQR_line_MHz": 0.691}, "O10": {"Vzz_1e21_V_per_m2": 9.25, "asymmetry": 0.25, "isotope": "17O", "quadrupole_coupling_size_MHz": 5.72, "highest_NQR_line_MHz": 1.7}}}, "structure": {"cell": {"a": 6.983, "b": 7.673, "c": 9.196, "alpha": 106.37, "beta": 95.29, "gamma": 110.69}, "sites": [["La", "1a", 0, 0, 0], ["Bi", "2i", 0.172, 0.6916, 0.6585], ["Bi", "2i", 0.3421, 0.1337, 0.5102], ["Bi", "2i", 0.443, 0.804, 0.0865], ["P", "2i", 0.0458, 0.2681, 0.7513], ["P", "2i", 0.3517, 0.396, 0.2583], ["O", "2i", 0.0679, 0.8102, 0.4214], ["O", "2i", 0.1065, 0.8147, 0.1498], ["O", "2i", 0.1375, 0.2548, 0.2762], ["O", "2i", 0.139, 0.4959, 0.8121], ["O", "2i", 0.2156, 0.1826, 0.7583], ["O", "2i", 0.3056, 0.9199, 0.9173], ["O", "2i", 0.3479, 0.3154, 0.0842], ["O", "2i", 0.3668, 0.6092, 0.3085], ["O", "2i", 0.463, 0.985, 0.6413], ["O", "2i", 0.4701, 0.6193, 0.6413]], "relaxed_in": "r²SCAN", "starting_structure": "a guess, made by putting other elements into another crystal's structure, and relaxing or resizing it with learned potentials"}, "ground_state": {"method": "r²SCAN", "program": "dft", "energy_above_hull_meV_per_atom": 27, "magnetic_order": "ferromagnetic", "kind_of_order_is_decided_in_this_method": false}, "notes_on_the_results": {"notes": ["By Löwdin's projections, Bi1's p orbital along the axis of Vzz holds 0.81 electrons, and the two across it 0.46 each on average; Bi2's p orbital along the axis of Vzz holds 0.60 electrons, and the two across it 0.48 each on average; Bi3's p orbital along the axis of Vzz holds 0.56 electrons, and the two across it 0.47 each on average. These counts move charge from anions to cations, so they compare only between sites with like neighbours, and to about 0.03 electron. In our tests such counts followed large changes of a gradient, but not always those of about 10%.", "Where the asymmetry is near 1, Vzz's sign and axis say little.", "The remaining notes are on the crystal's structure and ground state.", "The magnetic order is undecided, since no order with opposed spins was tried.", "Where a spin is spread over several atoms, as here, the gap in r²SCAN was typically about half of HSE06's in our tests."]}, "run_times": {"this_property": ["r²SCAN single point with electric field gradients (31 atoms, 100 k-points, spin-polarised, 800 eV cutoff): 2.9 min on 16 vCPUs (AMD EPYC).", "r²SCAN single point (31 atoms, 100 k-points, spin-polarised): 94 s on 16 vCPUs (AMD EPYC).", "Together these used 72 vCPU-minutes."]}}